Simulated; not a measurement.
{"formula": "CaSO4", "space_group": "Cmcm", "property": "lattice thermal conductivity", "of": {"temperature_K": 600}, "method": {"name": "the phonons' Boltzmann equation with three-phonon, four-phonon and isotope scattering, and wave-like tunnelling between branches, on forces from r²SCAN", "program": "The DFT code, and phono3py 4.13, with our own scripts for the force constants, the four-phonon rates and the isotopes' scattering", "known_error": "In our test of r²SCAN near 300 K on 44 crystals that are bonded in three dimensions, it lay typically 13% above single crystals' measured values and 50% above polycrystals', and one in ten was off by a factor of 2. Our first tests had four-phonon rates from the quartic constants alone. With this record's method, on r²SCAN's or r²SCAN+rVV10's forces from the DFT code, 68 crystals' conductivities near 300 K lay a median of 12% above their measured values, and missed them by a factor of 1.3 on average. Most of those have no molecular ion."}, "notes": ["The conductivity is a mean over directions, for the perfect lattice as it is at 0 K, whether or not that survives to this temperature.", "The force constants were fitted to the forces in 118 randomly displaced supercells, with Born charges found by perturbation theory with r²SCAN.", "The strongest bonds set the cubic forces' share, which says little of a loosely held atom.", "The carriers' medians are weighted by the heat that each mode carries, and that of the free path needn't be the product of the other two. These medians follow whichever modes still carry the heat, so more scattering can raise them.", "Branches are counted from the lowest at each wavevector.", "The phonons' mesh has 686 wavevectors, and a listed mode's share of the heat is that of all its equivalent wavevectors together. The modes nearest Γ also stand for the longer waves that the mesh misses, so their shares, and those of the lowest frequencies, depend on the mesh. The four-phonon rates are sampled at random, so the lifetime and share of a mode that is scattered mostly that way can be far off.", "Tunnelling between branches is in the conductivity, and is left out of the shares of the heat and of the medians.", "The grains' walls are taken to scatter every phonon. The values by axis within one grain have the bulk crystal's tunnelling.", "An element's sites are numbered in the order in which the structure lists them.", "Wavevectors q are in the reciprocal axes of the conventional cell.", "The remaining notes are on the crystal's structure and ground state.", "The gap in r²SCAN is typically 20 to 30% too narrow, by our tests."], "structure": {"cell": {"a": 7.005, "b": 6.203, "c": 7.011}, "sites": [["Ca", "4c", 0, 0.1495, 0.25], ["S", "4c", 0, 0.6531, 0.25], ["O", "8f", 0, 0.2036, 0.5813], ["O", "8g", 0.1702, 0.512, 0.25]], "relaxed_in": "r²SCAN", "starting_structure": "a measured one from the Crystallography Open Database"}, "values": {"conductivity_W_per_m_K": 3.0, "conductivity_by_axis_W_per_m_K": {"a": 2.8, "b": 3.2, "c": 3.0}, "isotopically_pure_conductivity_W_per_m_K": 3.0, "conductivity_in_100_nm_grains_W_per_m_K": 2.7, "conductivity_by_axis_within_one_100_nm_grain_W_per_m_K": {"a": 2.5, "b": 2.9, "c": 2.7}, "frequency_below_which_heat_is_carried_in_100_nm_grains_cm-1": {"50%": 98, "90%": 253}, "percent_of_heat_by_the_lowest_three_branches_in_100_nm_grains": 56, "lattice_thermal_diffusivity_mm2_per_s": 1.1, "isochoric_heat_capacity_MJ_per_m3_K": 2.8, "heat_carriers": {"median_free_path_nm": 6.1, "median_speed_km_per_s": 3.1, "median_lifetime_ps": 1.8, "percent_of_heat_capacity_that_carries_half_the_heat": 2.6}, "frequency_below_which_heat_is_carried_cm-1": {"50%": 90, "90%": 231}, "percent_of_heat_by_frequency_cm-1": {"0 to 100": 57, "100 to 200": 31, "200 to 300": 5, "300 to 400": 0, "400 to 500": 1, "500 to 600": 1, "600 to 700": 1, "over 700": 4}, "percent_of_heat_by_branch": {"1": 26, "2": 18, "3": 16, "4": 9, "5": 3, "6": 2, "7 to 36": 25}, "modes_that_carry_the_most_heat": [{"branch": 3, "at": "q = (1/7, 1/7, 1/7)", "equivalent_wavevectors": 8, "frequency_cm-1": 74, "speed_km_per_s": 5.9, "lifetime_ps": 3.2, "percent_of_heat": 1.9}, {"branch": 2, "at": "q = (0, 0, 1/7)", "equivalent_wavevectors": 2, "frequency_cm-1": 24, "speed_km_per_s": 3.5, "lifetime_ps": 24, "percent_of_heat": 1.5}, {"branch": 1, "at": "q = (1/7, 1/7, 0)", "equivalent_wavevectors": 4, "frequency_cm-1": 31, "speed_km_per_s": 3.3, "lifetime_ps": 14, "percent_of_heat": 1.4}, {"branch": 3, "at": "q = (0, 0, 1/7)", "equivalent_wavevectors": 2, "frequency_cm-1": 50, "speed_km_per_s": 6.9, "lifetime_ps": 5.8, "percent_of_heat": 1.4}, {"branch": 3, "at": "q = (1/7, 0, 1/7)", "equivalent_wavevectors": 4, "frequency_cm-1": 53, "speed_km_per_s": 5.7, "lifetime_ps": 4.6, "percent_of_heat": 1.3}, {"branch": 1, "at": "q = (0, 1/7, 1/7)", "equivalent_wavevectors": 4, "frequency_cm-1": 28, "speed_km_per_s": 3.1, "lifetime_ps": 14, "percent_of_heat": 1.3}, {"branch": 1, "at": "q = (0, 1/7, 0)", "equivalent_wavevectors": 2, "frequency_cm-1": 25, "speed_km_per_s": 3.3, "lifetime_ps": 19, "percent_of_heat": 1.2}, {"branch": 1, "at": "q = (1/7, 0, 1/7)", "equivalent_wavevectors": 4, "frequency_cm-1": 33, "speed_km_per_s": 3.4, "lifetime_ps": 12, "percent_of_heat": 1.2}], "heat_capacity_weighted_anharmonic_linewidth_percent_of_frequency": 3.3, "that_linewidth_without_four_phonon_scattering_percent": 1.9, "cubic_forces_at_classical_thermal_displacements_percent_of_harmonic": 18, "four_phonon_percent_of_heat_carrying_phonons_scattering": 25, "tunnelling_percent_of_conductivity": 13}, "measured": ["The measured thermal conductivity of the lattice is 5.23 W/(m K), at 302 K, by the disk method, on a polycrystal (Diment and Pratt, U.S. Geological Survey Open-File Report 88-690, 1988).", "Defects scatter too, so a real sample's value tends to lie below a perfect crystal's."], "ground_state": {"method": "r²SCAN", "program": "dft", "energy_above_hull_meV_per_atom": 0, "magnetic_order": "none"}, "notes_on_the_results": {"notes": ["The isotopes' scattering is by Tamura's formula, with each atom's density of modes from our own sum over 27,777 wavevectors, in place of phono3py's widths.", "The four-phonon rates are our own sum of the golden rule. Beside the quartic constants, their amplitude has the cubic ones in second order, which cancel much of the quartic term where stiff bonds swing.", "Resonances, which the three-phonon rates already count, are subtracted from the four-phonon ones, and a rate that then falls below zero is set to zero.", "The conductivity would be 38% higher without four-phonon scattering, and 1% higher in the relaxation-time approximation.", "Our own correction for the longest sound waves, which phono3py's mesh samples poorly, gives 8% of the conductivity.", "Tunnelling isn't calculated again for the mean values without four-phonon scattering, with one isotope of each element and in grains, but is held at 0.40 W/(m K).", "By the fitted force constants, the lowest optical mode at Γ is 60 cm⁻¹, moving the atoms mostly along a, with 49% of its kinetic energy on O (28% on O1 and 21% on O2), 26% on Ca and 25% on S; and the lowest mode of the waves that double the cell, at q = (0, 0, 1/2), is 41 cm⁻¹, moving the atoms mostly along a, with 48% of its kinetic energy on O (25% on O1 and 23% on O2), 29% on Ca and 23% on S.", "A separate calculation of its harmonic spectrum, by frozen waves, found no imaginary mode at its own wavevectors."]}, "run_times": {"this_property": ["Drawing of randomly displaced supercells: 2 s on 4 vCPUs (AMD EPYC).", "r²SCAN single point, 76 runs: from 9 s (36 atoms, 6 k-points) to 28 s (48 atoms, 2×2×2 k-mesh) on 4 vCPUs (AMD EPYC), summing to 21 min.", "r²SCAN single point, 46 runs (60 atoms): from 7 s (6 k-points) to 15 s (2×2×2 k-mesh) on 16 vCPUs (AMD EPYC), summing to 7.4 min.", "r²SCAN DFPT permittivity and Born charges with their ground state (12 atoms, 72 k-points, further k-points of its own for the field's response): 7 s on 16 vCPUs (AMD EPYC).", "phono3py and our own script, phonon Boltzmann transport with three-phonon scattering and randomly sampled four-phonon processes, after a fit of force constants to given forces (12 atoms, 686 three-phonon q-points): 15 min on 16 vCPUs (AMD EPYC).", "Together these used 7.3 vCPU-hours."]}}